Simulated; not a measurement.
{"formula": "K3PuO4(OH)2·2H2O", "space_group": "P2_1/c", "property": "relaxed structure and formation energy", "method": {"name": "r²SCAN", "program": "dft", "known_error": "On compounds of Pa to Cm in our tests, with or without rVV10, it missed over 50 measured formation enthalpies by 0.07 to 0.08 eV per atom and 147 volumes by 2.2% on average."}, "notes": ["A learned potential took the relaxation's first steps, and DFT finished it. No distortion of lower symmetry was looked for, except any that an order of spins or orbitals brings, so the crystal may be unstable against one.", "The values with spin–orbit coupling rest on a further run, with no atom moved and the spins started along c. All the others leave it out. With Pa to Cm we haven't tested the coupling's effect on the formation energy, which can differ much between functionals.", "The hull is built from a list of measured and predicted phases of these elements, in the same method. Most of those were relaxed by a learned potential and then loosely by DFT, which in a few left the potential's cell as it was.", "In our tests the cohesive energies of Th to Cm missed by up to 1 eV per atom.", "The density takes Pu's mass number as 244.", "The formation energy leaves out zero-point energy, which matters with so much hydrogen.", "A label such as K1 counts that element's sites, in the structure's order.", "The formation energy is relative to bcc K, distorted δ-Pu (not its usual form, antiferromagnetic in r²SCAN, unlike the real metal), O₂ molecules and H₂ molecules.", "The relaxed crystal is itself among the listed phases, one from the Materials Project.", "A partly filled 5f shell has several states in r²SCAN, and a calculation can end in one that is up to 0.1 eV per atom above the lowest, with another gap and another ranking of the magnetic orders.", "The moments on plutonium are the spins alone, without the orbital moment, which opposes the spin and is usually as large or larger. The real moments on plutonium, and their order, may be quite different, or they may vanish.", "Plutonium has no stable isotope, so this crystal is radioactive.", "With spin–orbit coupling a gap in r²SCAN is usually too narrow, so it needn't be nearer the real one than the gap without.", "r²SCAN can choose the wrong magnetic order, or give one to a crystal that really has none."], "caution": "Some of these results are doubtful; see the notes after them.", "structure": {"cell": {"a": 7.774, "b": 8.332, "c": 7.693, "beta": 119.37}, "sites": [["K", "2a", 0, 0, 0], ["K", "4e", 0.4123, 0.1954, 0.4589], ["Pu", "2c", 0, 0, 0.5], ["O", "4e", 0.133, 0.1946, 0.5782], ["O", "4e", 0.1706, 0.5651, 0.9039], ["O", "4e", 0.2241, 0.604, 0.32], ["O", "4e", 0.4458, 0.5028, 0.6883], ["H", "4e", 0.1902, 0.7147, 0.3313], ["H", "4e", 0.3628, 0.5404, 0.5477], ["H", "4e", 0.4304, 0.5374, 0.3016]], "relaxed_in": "r²SCAN", "before_relaxation": {"source": "a calculated one from the Materials Project", "space_group": "P2_1/c", "cell": {"a": 7.768, "b": 8.296, "c": 7.666, "beta": 119.39}, "sites": [["K", "2a", 0, 0, 0], ["K", "4e", 0.4138, 0.1947, 0.459], ["Pu", "2c", 0, 0, 0.5], ["O", "4e", 0.1351, 0.1955, 0.5778], ["O", "4e", 0.1711, 0.5683, 0.9034], ["O", "4e", 0.2223, 0.6042, 0.3189], ["O", "4e", 0.4472, 0.5018, 0.6871], ["H", "4e", 0.1897, 0.716, 0.3319], ["H", "4e", 0.3624, 0.5395, 0.5457], ["H", "4e", 0.4282, 0.5384, 0.3021]]}}, "values": {"formation_energy_eV_per_atom": -1.698, "energy_above_hull_meV_per_atom": 0, "cohesive_energy_eV_per_atom": 4.06, "band_gap_eV": 2.31, "gap_is_direct": true, "least_direct_gap_eV": 2.31, "density_g_per_cm3": 3.79, "volume_Å3_per_atom": 12.06, "magnetic_order": "ferromagnetic", "kind_of_order_is_decided_in_this_method": false, "net_moment_μB_per_formula_unit": 1.0, "formation_energy_with_spin_orbit_eV_per_atom": -1.725, "band_gap_with_spin_orbit_eV": 1.8, "dimensions_of_bonding": 3, "is_polar": false, "nearest_neighbours_Å": {"O–H": 0.97, "Pu–O": 1.86, "K–O": 2.7}, "neighbours": {"K1": "8 O at 2.70 to 3.03 Å", "K2": "9 O at 2.74 to 3.17 Å [1 more O at 3.65 Å]", "Pu": "6 O (2 at 1.86, 2 at 1.89 and 2 at 2.38 Å) [PuO₆ octahedron, uneven bonds]", "O1 and O2": "1 Pu at 1.86 to 1.89 Å and 3 K at 2.70 to 3.07 Å", "O3": "1 H at 0.97 Å, 1 Pu at 2.38 Å and 2 K at 2.84 and 2.99 Å", "O4": "2 H at 0.99 and 1.00 Å (106° apart) and 5 K at 2.77 to 3.17 Å", "H1 and H3": "1 O at 0.97 to 0.99 Å, facing 1 O at 1.77 to 1.95 Å (O–H···O 169 to 172°)", "H2": "1 O at 1.00 Å, facing 1 O at 1.63 Å (O–H···O 179°)"}, "shortest_distances_of_other_pairs_Å": {"K–K": 3.47, "K–Pu": 3.74}, "lowest_mixture_of_other_formulas": [{"formula": "KOH·H2O", "space_group": "P2_1/c", "share_of_atoms": 0.667, "formation_energy_eV_per_atom": -1.302, "structure_is_from": "the Materials Project"}, {"formula": "K2Pu2O7", "space_group": "P-1", "share_of_atoms": 0.306, "formation_energy_eV_per_atom": -2.639, "structure_is_by_analogy": true}, {"formula": "O2", "space_group": "C2/m", "share_of_atoms": 0.028, "formation_energy_eV_per_atom": -0.028, "structure_is_from": "the Materials Project"}], "energy_above_that_mixture_meV_per_atom": -22}, "notes_on_the_results": {"notes": ["The lowest orders that were compared lie within 1 meV per magnetic atom of each other, so in this method the crystal would order only below about 10 K, if at all, unless other pairs of spins couple more strongly.", "Another structure of this formula, one from the Materials Project in space group P2_1/c too but with its atoms arranged differently, lies 18 meV per atom above the crystal.", "The magnetic order is undecided, since the lowest states are too close to rank with confidence.", "The band gap is direct, at Γ. Both edges of the gap belong to the majority spin. The valence bands are as high at the zone-boundary point k = (0.5, 0, 0), to within 0.01 eV. r²SCAN puts the filled 5f levels of plutonium too high and the empty ones too low, so the real gap may be much wider than r²SCAN's, as it was by 1.5 to 2 eV in our tests of three dioxides. Here k is in the reciprocal axes of the conventional cell."]}, "run_times": {"relaxation_and_ground_state": ["The learned potential PET-OMat, first guess at the structure, which DFT may not use (36 atoms): 13 s on 4 vCPUs (AMD EPYC).", "r²SCAN single point, 18 runs (spin-polarised): from 15 s (36 atoms, 24 k-points, light settings) to 2.2 min (72 atoms, 12 k-points, light settings) on 16 vCPUs (AMD EPYC), summing to 15 min.", "r²SCAN single point (36 atoms, 3×3×3 k-mesh, light settings): 18 s on 4 vCPUs (AMD EPYC).", "r²SCAN relaxation (36 atoms, 3×3×3 k-mesh, spin-polarised, 8 steps): 2.0 min on 16 vCPUs (AMD EPYC).", "r²SCAN single point with band energies, 3 runs (36 atoms, spin-polarised): from 25 s (16 k-points, bands at 15 k-points) to 83 s (90 k-points, bands at 99 k-points) on 16 vCPUs (AMD EPYC), summing to 3.0 min.", "r²SCAN+SOC single point with band energies, 2 runs (36 atoms, 16 k-points): 2.3 min (bands at 15 k-points) and 24 min (with a search for the band edges over many further k-points) on 16 vCPUs (AMD EPYC).", "Together these used 12 vCPU-hours."]}}